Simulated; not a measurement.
{"formula": "NbMoO4", "space_group": "Cmmm", "property": "infrared spectrum", "method": {"name": "PBEsol+U (U = 4.38 eV on Mo), from the harmonic vibrations at Γ and the Born charges", "program": "dft", "known_error": "In our tests of r²SCAN on 200 measured infrared and Raman lines of 41 crystals, half of the frequencies were within 1.6% and nine in ten within 7%, soft ones worst, but no intensity was compared with a measurement; none of those tests was in PBEsol+U."}, "notes": ["By symmetry, the optical modes are 2Ag + 2B1g + B2g + B3g, seen in Raman spectra alone; and 3B1u + 3B2u + 3B3u, seen in infrared spectra alone.", "The lines are at their harmonic, transverse frequencies, and a negative one is imaginary. Stability away from Γ wasn't calculated. Only some are described one by one, mostly the strongest. Intensities are areas, averaged over directions and for a mole of the formula as it's written. A relative one has the largest as 100, and is null where symmetry forbids the line. Brackets give the direction of the field that is absorbed. Only the main shares of the kinetic energy are given. A line with no motion named may still stretch bonds.", "The remaining notes are on the crystal's structure and ground state.", "The gap in r²SCAN+U may be too narrow, but a U on Mo or W can also open a gap in a crystal that is really a metal.", "r²SCAN+U can choose the wrong magnetic order, or give one to a crystal that really has none."], "caution": "The crystal's structure or ground state is in some doubt; see the notes after the results.", "structure": {"cell": {"a": 6.738, "b": 6.817, "c": 3.126}, "sites": [["Nb", "2a", 0, 0, 0], ["Mo", "2c", 0.5, 0, 0.5], ["O", "4g", 0.2902, 0, 0], ["O", "4j", 0, 0.187, 0.5]], "relaxed_in": "r²SCAN+U (U = 2.7 eV on Mo)", "starting_structure": "a calculated one from the Materials Project"}, "values": {"infrared_active_lines": 9, "strongest_line_cm-1": null, "as_calculated_for_the_unstable_structure": {"strongest_line_cm-1": 522, "its_intensity_km_per_mol": 3063, "total_intensity_km_per_mol": 10359, "highest_polar_longitudinal_frequency_cm-1": 791, "lines": [{"frequency_cm-1": -134, "symmetry": "B1u (∥ c)", "relative_intensity": 67, "raman_active": false, "kinetic_energy": "Nb 60%, O 29%", "motion": "stretches Nb–O"}, {"frequency_cm-1": 245, "symmetry": "B1u (∥ c)", "relative_intensity": 55, "raman_active": false, "kinetic_energy": "O 64%, Mo 34%", "motion": "stretches Nb–O"}, {"frequency_cm-1": 283, "symmetry": "B3u (∥ a)", "relative_intensity": 21, "raman_active": false, "kinetic_energy": "O 63%, Mo 36%"}, {"frequency_cm-1": 304, "symmetry": "B2u (∥ b)", "relative_intensity": 7, "raman_active": false, "kinetic_energy": "O 62%, Mo 37%"}, {"frequency_cm-1": 342, "symmetry": "B3u (∥ a)", "relative_intensity": 31, "raman_active": false, "kinetic_energy": "Nb 62%, Mo 21%, O 17%"}, {"frequency_cm-1": 437, "symmetry": "B2u (∥ b)", "relative_intensity": 56, "raman_active": false, "kinetic_energy": "O 82%, Nb 17%", "motion": "stretches Nb–O"}, {"frequency_cm-1": 522, "symmetry": "B3u (∥ a)", "relative_intensity": 100, "raman_active": false, "kinetic_energy": "O 94%", "motion": "stretches Nb–O"}, {"frequency_cm-1": 764, "symmetry": "Ag", "relative_intensity": null, "raman_active": true, "kinetic_energy": "O 100%", "motion": "stretches Nb–O"}], "all_absorbing_lines_cm-1": [-134, 245, 273, 283, 304, 342, 410, 437, 522], "their_relative_intensities": [67, 55, 0, 21, 7, 31, 1, 56, 100]}}, "ground_state": {"method": "r²SCAN+U", "program": "dft", "energy_above_hull_meV_per_atom": 13, "magnetic_order": "antiferromagnetic"}, "notes_on_the_results": {"notes": ["Perturbation theory here doesn't take r²SCAN+U with spin, so the crystal was relaxed again in PBEsol+U, with a U of 4.38 eV on Mo. These results are for that crystal, and the structure that is given is the one from which it began. The new cell is 0.9% smaller, and its gap on the k-mesh is 0.69 eV.", "No line or strength counts as a value, since the structure is unstable.", "The Born charges, as means over directions and each element's atoms, are 7.61 for Nb, 3.88 for Mo and −2.87 for O.", "An imaginary frequency means that in PBEsol+U the crystal would distort along that vibration. Moving the atoms along the vibration at 134i cm⁻¹ would lower the space group to Cmm2.", "The remaining notes are on the crystal's structure and ground state.", "The crystal lies 13 meV per atom above another structure of this formula, one from our own calculations in space group I4_1md.", "A U works against bonds between atoms of Mo or W, and favours moments in their place: in our tests with r²SCAN, it removed the pairs of MoO₂'s measured structure, and took the real La₂Mo₂O₇ from 9 to 67 meV per atom above the hull. Here such atoms have moments and lie near enough to bond, so those moments, the structure and any gap may be false, and the crystal may seem more stable than it is."]}, "run_times": {"this_property": ["PBEsol+U single point, 2 runs (12 atoms, spin-polarised): 6 s (72 k-points) and 18 s (256 k-points) on 4 vCPUs.", "PBEsol+U relaxation (12 atoms, 144 k-points, spin-polarised, 5 steps): 8 s on 16 vCPUs (AMD EPYC).", "PBEsol+U single point with band energies (12 atoms, 256 k-points, bands at 144 k-points, spin-polarised): 6 s on 16 vCPUs (AMD EPYC).", "PBEsol+U single point with band energies (12 atoms, 256 k-points, bands at 30 k-points, spin-polarised): 19 s on 4 vCPUs (AMD EPYC).", "PBEsol+U DFPT Γ-point phonons, permittivity and Born charges with their ground state (12 atoms, 150 k-points, 600-point k-mesh for the field's response in a reduced basis, spin-polarised): 3.5 min on 16 vCPUs (AMD EPYC).", "Together these used 62 vCPU-minutes."]}}